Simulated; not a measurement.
{"formula": "MgPdPt2O6", "space_group": "Cmmm", "property": "relaxed structure and formation energy", "method": {"name": "r²SCAN", "program": "our DFT code", "known_error": "On oxides and halides in our tests, it missed measured formation enthalpies by 0.07 eV per atom and volumes by 1% on average. Its competing phases and elements may have used any of our builds. Put on one zero, their energies agreed within 0.13 meV per atom in nine of ten, but about one magnetic run in fifty ended in another state."}, "notes": ["A learned potential took the relaxation's first steps, and DFT finished it. No distortion of lower symmetry was looked for, except any that an order of spins or orbitals brings, so the crystal may be unstable against one.", "The values with spin–orbit coupling rest on a further run, with no atom moved. All the others leave it out. In our tests on six compounds, our DFT code and VASP differed by 0.01 eV per atom on average in the coupling's effect on the formation energy.", "The hull is built from a list of measured and predicted phases of these elements, in the same method. Most of those were relaxed by a learned potential and then loosely by DFT, which in a few left the potential's cell as it was.", "In our tests the cohesive energies of 22 transition metals missed by 0.4 eV per atom on average, and a compound carries its elements' errors in proportion.", "A label such as O1 counts that element's sites, in the structure's order.", "The formation energy is relative to hcp Mg, fcc Pd (ferromagnetic in r²SCAN, unlike the real metal; the moments lower that metal by about 10 meV per Pd atom), fcc Pt and O₂ molecules.", "Our list of phases has no other structure of this formula, so none was compared."], "caution": "Some of these results are doubtful; see the notes after them.", "values": {"formation_energy_eV_per_atom": -1.146, "energy_above_hull_meV_per_atom": 0, "cohesive_energy_eV_per_atom": 4.57, "band_gap_eV": 0.98, "gap_is_direct": false, "least_direct_gap_eV": 1.0, "density_g_per_cm3": 9.2, "volume_Å3_per_atom": 11.13, "magnetic_order": "none", "formation_energy_with_spin_orbit_eV_per_atom": -1.16, "band_gap_with_spin_orbit_eV": 0.99, "least_direct_gap_with_spin_orbit_eV": 1.01, "dimensions_of_bonding": 3, "is_polar": false, "nearest_neighbours_Å": {"Pd–O": 1.97, "Pt–O": 2.01, "Mg–O": 2.16}, "neighbours": {"Mg": "8 O (4 at 2.16 and 4 at 2.40 Å) [distorted MgO₈ cube]", "Pd": "4 O at 1.97 Å [PdO₄ square, angles 80 to 100°]", "Pt": "6 O (4 at 2.01 and 2 at 2.04 Å) [PtO₆ octahedron, angles 76 to 104°]", "O1": "2 Pt at 2.04 Å and 2 Mg at 2.16 Å", "O2": "1 Pd at 1.97 Å, 2 Pt at 2.01 Å and 1 Mg at 2.40 Å"}, "shortest_distances_of_other_pairs_Å": {"Mg–Mg": 3.17, "Pd–Pd": 3.17, "Pt–Pt": 3.17, "Mg–Pt": 3.43, "Pd–Pt": 3.43, "Mg–Pd": 3.54}, "lowest_mixture_of_other_formulas": [{"formula": "MgPt3O6", "space_group": "Cmmm", "share_of_atoms": 0.667, "formation_energy_eV_per_atom": -1.134, "structure_is_from": "the Materials Project"}, {"formula": "MgPd3O6", "space_group": "Cmmm", "share_of_atoms": 0.333, "formation_energy_eV_per_atom": -1.053, "structure_is_by_analogy": true}], "energy_above_that_mixture_meV_per_atom": -39}, "structure": {"cell": {"a": 7.079, "b": 9.92, "c": 3.17}, "sites": [["Mg", "2a", 0, 0, 0], ["Pd", "2b", 0.5, 0, 0], ["Pt", "4f", 0.25, 0.25, 0.5], ["O", "4j", 0, 0.1482, 0.5], ["O", "8p", 0.2125, 0.3723, 0]], "relaxed_in": "r²SCAN", "before_relaxation": {"source": "a calculated one from the Open Quantum Materials Database", "space_group": "Cmmm", "cell": {"a": 7.102, "b": 9.924, "c": 3.188}, "sites": [["Mg", "2a", 0, 0, 0], ["Pd", "2b", 0.5, 0, 0], ["Pt", "4f", 0.25, 0.25, 0.5], ["O", "4j", 0, 0.1463, 0.5], ["O", "8p", 0.2152, 0.3737, 0]]}}, "notes_on_the_results": {"notes": ["Through its 8 O, Mg shares edges with 2 Mg, 2 Pd and 8 Pt. Through its 4 O, Pd shares edges with 2 Mg, and corners with 8 Pt. Through its 6 O, Pt shares edges with 4 Mg and 2 Pt, and corners with 4 Pd and 2 Pt (Pt–O–Pt 121°).", "The relaxed crystal is itself among the listed phases, one from OQMD.", "No moments survive from a start with parallel spins.", "The band gap is indirect, from the zone-boundary point k = (0, 1, 0.5) to a point near k = (0.02, 0.61, 0.5). At their nearest, the two edges' k-points lie 0.24 Å⁻¹ apart. The least direct gap lies at a point near k = (0, 0.75, 0.5). Here k is in the reciprocal axes of the conventional cell.", "In our tests on compounds of Rh, Ir, Pd, Pt or Au with oxygen or a halogen, so narrow a gap in r²SCAN was typically 45 to 65% narrower than HSE06's, which may itself be too wide."]}, "run_times": {"relaxation_and_ground_state": ["The learned potential PET-MAD, first guess at the structure, which DFT may not use (10 atoms): 14 s on 4 vCPUs (AMD EPYC).", "Our DFT code, r²SCAN single point, 3 runs (10 atoms): from 8 s (105 k-points, spin-polarised) to 12 s (360 k-points) on 4 vCPUs (AMD EPYC), summing to 29 s.", "Our DFT code, r²SCAN relaxation (10 atoms, 105 k-points, 5 steps): 12 s on 4 vCPUs (AMD EPYC).", "Our DFT code, r²SCAN single point with band energies (10 atoms, 240 k-points, bands at 197 k-points): 12 s on 16 vCPUs (AMD EPYC).", "Our DFT code, r²SCAN single point with band energies, 2 runs (10 atoms, 240 k-points): 9 s (bands at 10 k-points) and 11 s (bands at 31 k-points) on 4 vCPUs (AMD EPYC).", "Our DFT code, r²SCAN+SOC single point with band energies (10 atoms, 112 k-points, bands at 13 k-points): 7 s on 16 vCPUs (AMD EPYC).", "Together these used 10 vCPU-minutes."]}}